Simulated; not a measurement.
{"formula": "Sc2Se3", "space_group": "Fddd", "property": "quasiparticle band gap", "method": {"name": "G₀W₀ from r²SCAN, without phonons or spin–orbit coupling, but for the values that name the coupling", "program": "dft", "known_error": "In our tests on 44 semiconductors without heavy atoms, none an oxide, G₀W₀ from r²SCAN missed the measured band gap by 0.15 eV on average, and was more often too wide."}, "notes": ["For the gap with spin–orbit coupling, each band edge is moved as the coupling moves it in r²SCAN.", "Excitons absorb light below this gap: by some tens of meV in a covalent semiconductor, by up to several tenths of an eV in an oxide, and by 1 to 4 eV where molecular ions or separate groups, such as NO₂⁻ or VO₄³⁻, hold them.", "The DFT code gives the quasiparticle levels, and our own scripts extrapolate them in plane waves and k-points and interpolate them onto a denser mesh of k-points.", "Coordinates of k are in the reciprocal axes of the conventional cell."], "caution": "Some of these results are doubtful; see the notes after them.", "values": {"band_gap_eV": 2.03, "gap_type": "direct, or nearly so", "valence_top_at": "Γ", "conduction_bottom_at": "Γ", "least_direct_gap_eV": 2.03, "numerical_error_eV": 0.07, "quasiparticle_weight_at_valence_top": 0.77, "quasiparticle_weight_at_conduction_bottom": 0.74, "gap_between_the_same_states_in_r²SCAN_eV": 0.98, "gap_between_the_same_states_with_bare_exchange_eV": 8.5, "band_gap_with_spin_orbit_eV": 1.88, "least_direct_gap_with_spin_orbit_eV": 1.88}, "measured": ["Measured: band gap 2.13 eV."], "structure": {"origin_choice": 2, "cell": {"a": 7.724, "b": 10.88, "c": 23.077}, "sites": [["Sc", "16g", 0.125, 0.125, 0.042], ["Sc", "16g", 0.125, 0.125, 0.3762], ["Se", "16e", 0.3704, 0.125, 0.125], ["Se", "32h", 0.1198, 0.3722, 0.2066]], "relaxed_in": "r²SCAN", "starting_structure": "a calculated one from the Materials Project"}, "ground_state": {"method": "r²SCAN", "program": "dft", "energy_above_hull_meV_per_atom": 0, "band_gap_eV": 0.98, "magnetic_order": "none"}, "notes_on_the_results": {"notes": ["Other k-points, in another valley or along a flat band, lie so near an edge in energy that whether the gap is direct is too close to tell. Taken at face value, the conduction band is about as high at the zone-boundary point k = (0, 1, 0) as at Γ.", "In r²SCAN the conduction-band bottom is at the zone-boundary point k = (0, 1, 0), where G₀W₀'s band is too near its own bottom to tell which is lower.", "On 15 k-points, with the screening and the empty bands cut off at 100 eV, G₀W₀'s gap is an unconverged 1.87 eV. Extrapolating the mesh, from 3 and 15 points, changes that by +0.04 eV. Extrapolating the basis, by runs with harder PAW files and cutoffs of up to 260 eV on a coarser mesh, and by a remainder that is fitted to higher cutoffs in small cells, changes it by +0.11 eV. An edge lies between the mesh's points, where the correction is interpolated. The numerical error is about ±0.07 eV, mostly from the basis.", "G₀W₀ more than doubles r²SCAN's gap, so it depends more than usual on that start. In our tests on 14 such crystals, a start from HSE06 gave 0.1 to 1.3 eV more, with a median of 0.45."]}, "run_times": {"this_property": ["G₀W₀@r²SCAN quasiparticle energies with their ground state, 3 runs (20 atoms): from 27 s (2 k-points, 1,241 bands, 100 eV screening cutoff) to 47 s (2 k-points, 1,324 bands, 105 eV screening cutoff) on 4 vCPUs (AMD EPYC), summing to 1.8 min.", "G₀W₀@r²SCAN quasiparticle energies with their ground state, 2 runs (20 atoms): 57 s (15 k-points, 1,241 bands, 100 eV screening cutoff) and 59 s (2 k-points, 2,473 bands, 165 eV screening cutoff) on 16 vCPUs (Intel Xeon).", "G₀W₀@r²SCAN quasiparticle energies with their ground state (20 atoms, 2 k-points, 4,755 bands, 260 eV screening cutoff): 3.8 min on 60 vCPUs (Intel Xeon).", "r²SCAN single point with band energies (20 atoms, 48 k-points, bands at 6 k-points): 22 s on 4 vCPUs (AMD EPYC).", "r²SCAN+SOC single point with band energies (20 atoms, 32 k-points, with a search for the band edges over many further k-points): 58 s on 16 vCPUs (AMD EPYC).", "Together these used 4.7 vCPU-hours."]}}